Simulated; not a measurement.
{"formula": "CdZnS2", "space_group": "Pmn2_1", "property": "infrared spectrum", "method": {"name": "r²SCAN, from the harmonic vibrations at Γ and the Born charges", "program": "dft", "known_error": "In our tests of r²SCAN on 200 measured infrared and Raman lines of 41 crystals, half of the frequencies were within 1.6% and nine in ten within 7%, soft ones worst, but no intensity was compared with a measurement."}, "notes": ["By symmetry, the optical modes are 4A2, seen in Raman spectra alone; and 7A1 + 3B1 + 7B2, seen in both Raman and infrared spectra.", "Only a few kinds of bond are examined in naming a mode's motion, so it may also stretch others.", "The lines are at their harmonic, transverse frequencies. Stability away from Γ wasn't calculated. Intensities are areas, averaged over directions and for a mole of the formula as it's written. A relative one has the largest as 100, and is null where symmetry forbids the line. Brackets give the direction of the field that is absorbed. Only the main shares of the kinetic energy are given.", "The remaining notes are on the crystal's structure and ground state.", "The gap in r²SCAN is typically 20 to 30% too narrow, by our tests."], "caution": "Some of these results are doubtful; see the notes after them.", "structure": {"cell": {"a": 3.956, "b": 6.984, "c": 6.455}, "sites": [["Cd", "2a", 0, 0.0945, 0], ["Zn", "2a", 0, 0.4223, 0.4976], ["S", "2a", 0, 0.1053, 0.608], ["S", "2a", 0, 0.4367, 0.1322]], "relaxed_in": "r²SCAN", "starting_structure": "a calculated one from the Alexandria database"}, "values": {"infrared_active_lines": 17, "strongest_line_cm-1": 241, "its_intensity_km_per_mol": 355, "total_intensity_km_per_mol": 1104, "highest_polar_longitudinal_frequency_cm-1": 337, "lines": [{"frequency_cm-1": 45, "symmetry": "A2", "relative_intensity": null, "raman_active": true, "kinetic_energy": "Cd 80%, S 16%"}, {"frequency_cm-1": 53, "symmetry": "B1 (∥ a)", "relative_intensity": 0, "raman_active": true, "kinetic_energy": "Zn 43%, Cd 35%, S 22%"}, {"frequency_cm-1": 54, "symmetry": "A1 (∥ c)", "relative_intensity": 0, "raman_active": true, "kinetic_energy": "Cd 59%, Zn 22%, S 19%"}, {"frequency_cm-1": 80, "symmetry": "A1 (∥ c)", "relative_intensity": 0, "raman_active": true, "kinetic_energy": "Zn 48%, Cd 36%, S 16%"}, {"frequency_cm-1": 81, "symmetry": "A2", "relative_intensity": null, "raman_active": true, "kinetic_energy": "Zn 79%, S 16%"}, {"frequency_cm-1": 85, "symmetry": "B2 (∥ b)", "relative_intensity": 0, "raman_active": true, "kinetic_energy": "Cd 70%, Zn 20%"}, {"frequency_cm-1": 157, "symmetry": "B2 (∥ b)", "relative_intensity": 0, "raman_active": true, "kinetic_energy": "Cd 56%, Zn 41%"}, {"frequency_cm-1": 159, "symmetry": "A1 (∥ c)", "relative_intensity": 0, "raman_active": true, "kinetic_energy": "Zn 60%, Cd 31%"}, {"frequency_cm-1": 178, "symmetry": "B2 (∥ b)", "relative_intensity": 0, "raman_active": true, "kinetic_energy": "Zn 86%"}, {"frequency_cm-1": 241, "symmetry": "A1 (∥ c)", "relative_intensity": 100, "raman_active": true, "kinetic_energy": "S 74%"}, {"frequency_cm-1": 243, "symmetry": "B1 (∥ a)", "relative_intensity": 97, "raman_active": true, "kinetic_energy": "S 73%, Zn 16%", "motion": "stretches Zn–S"}, {"frequency_cm-1": 252, "symmetry": "A2", "relative_intensity": null, "raman_active": true, "kinetic_energy": "S 80%", "motion": "stretches Zn–S"}, {"frequency_cm-1": 255, "symmetry": "B2 (∥ b)", "relative_intensity": 95, "raman_active": true, "kinetic_energy": "S 73%, Zn 18%", "motion": "stretches Zn–S"}, {"frequency_cm-1": 259, "symmetry": "B1 (∥ a)", "relative_intensity": 2, "raman_active": true, "kinetic_energy": "S 79%", "motion": "stretches Zn–S"}, {"frequency_cm-1": 260, "symmetry": "A1 (∥ c)", "relative_intensity": 2, "raman_active": true, "kinetic_energy": "S 83%"}, {"frequency_cm-1": 275, "symmetry": "A1 (∥ c)", "relative_intensity": 5, "raman_active": true, "kinetic_energy": "S 82%, Zn 16%", "motion": "stretches Zn–S"}, {"frequency_cm-1": 278, "symmetry": "A2", "relative_intensity": null, "raman_active": true, "kinetic_energy": "S 87%", "motion": "stretches Zn–S"}, {"frequency_cm-1": 287, "symmetry": "B2 (∥ b)", "relative_intensity": 0, "raman_active": true, "kinetic_energy": "S 95%"}, {"frequency_cm-1": 316, "symmetry": "B2 (∥ b)", "relative_intensity": 0, "raman_active": true, "kinetic_energy": "S 97%", "motion": "stretches Zn–S"}, {"frequency_cm-1": 317, "symmetry": "A1 (∥ c)", "relative_intensity": 1, "raman_active": true, "kinetic_energy": "S 89%", "motion": "stretches Zn–S"}, {"frequency_cm-1": 322, "symmetry": "B2 (∥ b)", "relative_intensity": 7, "raman_active": true, "kinetic_energy": "S 94%", "motion": "stretches Zn–S"}]}, "ground_state": {"method": "r²SCAN", "program": "dft", "energy_above_hull_meV_per_atom": 21, "magnetic_order": "none"}, "notes_on_the_results": {"notes": ["The second strongest line, at 243 cm⁻¹, is 97% as strong as the strongest, so a small error could make them change places.", "The Born charges, as means over directions and each element's atoms, are 2.14 for Cd, 2.04 for Zn and −2.09 for S.", "The remaining notes are on the crystal's structure and ground state.", "Another structure of this formula, one built by analogy in space group I-42d, lies 13 meV per atom below the crystal."]}, "run_times": {"this_property": ["r²SCAN DFPT Γ-point phonons, permittivity and Born charges with their ground state (8 atoms, 90 k-points, further k-points of its own for the field's response): 23 s on 16 vCPUs (AMD EPYC)."]}}